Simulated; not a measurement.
{"title": "A matched pair for the selective deposition of HfO₂: HfCl₄, with BuSH as the inhibitor, on Cu(111) and on bare HfO₂", "precursor": "HfCl₄ [hafnium tetrachloride]", "inhibitor": "BuSH [butanethiol]", "co-reactant": "H₂O [water]", "series": ["Selective deposition: HfCl₄ [hafnium tetrachloride], after BuSH [butanethiol], on two surfaces. The first is bare Cu(111), and the second is each member in turn"], "method": "Plane-wave PAW DFT, on periodic slabs. Learned potentials quenched any glass and proposed the poses and paths, and r²SCAN+rVV10 refined the lowest, so it gives the structures, bond lengths and charges. The other functionals' energies are single points on those structures, with hybrids only where the slab has a gap. A lower pose or path may exist, and only a few sorts of first reaction were searched. On a layer those were up to three sorts at what is left of the surface, and one attack on the inhibitor.", "known_errors": "Such calculations failed our test of whether they predict a measured selectivity. A kinetic rule, which we fixed beforehand, turned their energies into a call of growth on one surface, on the other, or with no selectivity. It was right for 22 of 50 published cases (44%), where always saying “no selectivity” is right for 25. Of the 25 selective cases it got 6 and had 3 backwards, and it called 9 of the other 25 selective. Where all the functionals agreed it was right for 19 of 38. On 24 further cases it got 11, as does that same guess. This tests the slabs, the energies and that rule together, and says nothing of any one energy's accuracy. The simpler comparisons of rates that are given here weren't tested themselves, and neither they nor the methods' agreement should be read as a forecast of whether or where a film grows. Each surface is one small, ideal patch, which is taken to stay as it is. A rate is that of the most reactive site that was found, however scarce, so a face with few such sites can seem as reactive as one with many. Steps, grain boundaries, dirt, later reactions, the precursor's decomposition in the gas and the growth of nuclei are left out, so a ratio of first steps' rates isn't a film's selectivity. This method's transition states missed our check against measurements: r²SCAN+rVV10 put 18 of 19, mostly of small molecules on silicon and metals, lower against the gas than experiments do, and was off by 0.38 eV on average (76% of their mean size, or 3.7 decades in a rate at 250 °C), and rev-vdW-DF2 by 0.30 eV (59%). A second check judged r²SCAN+rVV10's mean errors by pass marks that we fixed beforehand. Its measurements are mostly of small molecules, and its desorptions mostly of weakly bound ones, near 200 K. The 55 free-energy barriers to desorption from metals were 22% off, mostly too high, which passes, but is no better than guessing one value for all (rev-vdW-DF2 was 30% off, mostly too low, and misses). Without Au and Ag r²SCAN+rVV10's error is 32%, which would miss. The 31 on bare oxides and graphite were 18% off, which passes (rev-vdW-DF2 was 29% off, and misses). The 20 prefactors of desorption were 1.5 decades off, mostly too high, which only just passes, but is no better than guessing one value for all. The 16 free-energy barriers to a first reaction on metals were 26% off, mostly too low, which misses (rev-vdW-DF2 was 26% off, mostly too low, and misses). The 14 free-energy barriers to a layer's decomposition on metals were 51% off, mostly too high, which misses, and is no better than guessing one value for all (rev-vdW-DF2 was 50% off, and misses). The worst was four times too high, in a perfect layer that left its fragments no free site, and 3 more layers gave no value. The 10 chances that a precursor reacts at a collision were 4.2 decades off, too high in 8, which misses, and is no better than guessing one value for all (rev-vdW-DF2 was 4.0 decades off, too high in 8, and misses). About half of those references are our estimates from the dose that saturates a face, whereas the calculation is for its best site. The 12 chances that H₂ or CH₄ reacts at a collision with a metal were 1.6 decades off, too high in 12, which passes (rev-vdW-DF2 was 1.0 decades off, too high in 10, and passes). The 43 full layers' densities were 27% off, which misses. On metals the outcome was right for 42 of 43 molecules that react on heating, and 18 of 27 that leave whole, which misses. Another 5 of its slowest cases hadn't ended. No rate was checked for a precursor of Mo, Ru or Hf, on a native oxide, or for any precursor on a layer.", "definitions": "Energies are electronic ones, in eV, with no zero-point term. A binding energy, a top and a reaction energy count from the surface and the molecule apart, and are negative where they lie lower. A reaction's top is its highest saddle, or what stands in for one, and its products may lie higher still. Its barrier is that top above the whole molecule's bound state, as it's given. No barrier was searched between that state and the gas or a path's start, so the desorption barrier is taken as the binding's size. A reaction's values are those of the site where its path was followed, and its product may lie lower at another. A table of the fastest reaction's rates takes each method's own fastest at each temperature. But on a layer each reaction's way in from the gas was followed too, and gives the top where it's the harder step. A layer's loss counts from the intact layer, with any co-reactant apart. It's that of one of the better-held molecules, so a weaker one may go sooner, and the last ones later. A method that has no value for it is given r²SCAN+rVV10's in the fates. Those and the uptakes are a freshly dosed layer's, before any co-reactant. A star marks what is bound to the surface, and ·H a molecule or ligand that has taken up a hydrogen.", "rates": {"about": "Rates are by transition-state theory, from each named method's energies on r²SCAN+rVV10's structures, with a value for each temperature. The spread is the range of the methods' logarithms. rev-vdW-DF2 and optB88-vdW are close kin, so their agreement shows little. Gases are ideal, with their translation, rigid rotation, symmetry number and spin. Calculated vibrations are r²SCAN+rVV10's harmonic ones, of the whole molecule and of the surface's light atoms that it engages. A small imaginary one counts as real, and any under 50 cm⁻¹ is raised to that. Vibrations from the clean face are r²SCAN+rVV10's harmonic ones for the same sort of state without the inhibitor, so they leave out any entropy that crowding takes. Estimated vibrations come from a rule of ours, which turns a gas's rigid motions into soft vibrations and is fitted to calculated ones, so their prefactors are only typical ones. On 919 calculated states, most of them outside that fit, it misses the free energy's thermal part by 12% on average (about 13-fold in a rate at 280 °C), and by far more with bulky ligands, so it's shifted to match a like calculated state where there is one. Every site is taken to cover 0.2 nm², to match the calculated one, to ignore its neighbours and to trap each molecule that strikes it while it's empty. Desorption follows from that by detailed balance. “At once” marks a constant over kT/h, about 10¹³ s⁻¹, where this theory fails and no spread is given. A reaction's rate is how fast an unreacted site is converted for good, if that were its only reaction. A product can fall back until its by-product leaves, or until a further step uses it up, which is assumed to take a second. Only the time that a site spends unreacted is counted, so a rate can exceed that step's. A reaction with no barrier, whose product lies below the bound molecule, is taken straight from the gas, with no wait as that molecule, so its rate is an upper limit. A layer's group that leaves as a molecule counts as lost only once it's in the gas. An H atom that splits off an arriving molecule on a metal is assumed not to return. The rate includes the wait for a molecule, so it can't exceed the collisions, and methods that all reach that limit may still differ on the barrier. Tunnelling, other conformers and a weakly bound molecule's free gliding are left out, so the spread isn't the whole error. These are single steps on an ideal face, and not rates of growth.", "celsius": [150, 250, 350], "pressures_Pa": {"precursor": 10, "inhibitor": 100, "co-reactant": 100}}, "surfaces": {"Cu(111)": {"is": "bare Cu(111)", "work_function_eV": {"r²SCAN+rVV10": 4.93}}, "bare HfO₂": {"is": "bare amorphous HfO₂", "note": "This is one patch of 1.2 nm² of one glass, whose sites differ from each other and from other patches'.", "slab's_band_edges_from_the_vacuum_eV": {"r²SCAN+rVV10": {"highest_filled": -7.09, "lowest_empty": -2.8}, "HSE06-D3(BJ)": {"highest_filled": -7.79, "lowest_empty": -2.43}}}}, "precursor_on_the_clean_surfaces": {"Cu(111)": {"cell": "0.88 nm², 64 atoms before the gas, 4×4 k-points and 510 eV", "whole_molecule": {"held_by": "4 bonds between its Hf and the face's Cu and 3 bonds between its Cl and the face's Cu", "shortest_distances_Å": {"its Hf to the face's Cu": 2.51, "its Cl to the face's Cu": 2.43}, "its_most_stretched_bond": "Hf–Cl, by 8%", "bader_charge_of_the_bound_molecule_e": -0.3, "binding_energy_eV": {"r²SCAN+rVV10": -1.24, "rev-vdW-DF2": -0.72, "optB88-vdW": -0.78, "spread": "0.52 eV (42%)"}, "vibrations": "calculated", "desorption": {"log10_prefactor_per_second_at_250_C": 16.5, "log10_rate_constant_per_second": {"r²SCAN+rVV10": [3.0, 5.6, 7.4], "rev-vdW-DF2": [9.2, 10.6, 11.6], "optB88-vdW": [8.5, 10.1, 11.1], "spread": [6.2, 5.0, 4.2]}}}, "fastest_reaction_by_r²SCAN+rVV10_at_250_C": {"equation": "HfCl₄ → HfCl₃* + Cl*", "doubts": ["Some of these results are doubtful; see the notes after them."], "sort": "scission of its Hf–Cl bond", "lengths_at_its_top_Å": {"Hf–Cl, parting": 2.95}, "bader_charge_of_the_gas's_atoms_at_its_end_e": -0.21, "reaction_energy_eV": {"r²SCAN+rVV10": -1.19, "rev-vdW-DF2": -0.71, "optB88-vdW": -0.77, "spread": "0.48 eV (40%)"}, "vibrations": "calculated", "log10_prefactor_per_second_at_250_C": 12.8, "notes_on_the_results": {"doubts": ["By r²SCAN+rVV10 at 250 °C its product mostly falls back, so its rate rests on the assumed further step, and would be higher if that is quicker, as when its parts move apart on the metal or one of them desorbs."]}}}, "bare HfO₂": {"cell": "1.19 nm², 93 atoms before the gas, 1×1 k-points and 540 eV", "doubts": ["Some of these results are doubtful; see the notes after them."], "whole_molecule": {"held_by": "2 bonds between its Hf and the face's O and 2 bonds between its Cl and the face's Hf", "shortest_distances_Å": {"its Hf to the face's O": 2.04, "its Cl to the face's Hf": 2.45}, "its_most_stretched_bond": "Hf–Cl, by 22%", "bader_charge_of_the_bound_molecule_e": -0.1, "binding_energy_eV": {"r²SCAN+rVV10": -3.71, "rev-vdW-DF2": -3.18, "optB88-vdW": -3.41, "HSE06-D3(BJ)": -3.98, "ωB97M-V": -3.96, "spread": "0.80 eV (22%)"}, "vibrations": "calculated", "desorption": {"log10_prefactor_per_second_at_250_C": 17.2, "log10_rate_constant_per_second": {"r²SCAN+rVV10": [-25.7, -17.5, -11.9], "rev-vdW-DF2": [-19.3, -12.3, -7.6], "optB88-vdW": [-22.2, -14.6, -9.5], "HSE06-D3(BJ)": [-29.0, -20.1, -14.1], "ωB97M-V": [-28.6, -19.9, -13.9], "spread": [9.7, 7.8, 6.5]}}}, "fastest_reaction_by_r²SCAN+rVV10_at_250_C": {"equation": "HfCl₄ → HfCl₃* + Cl*", "doubts": ["Some of these results are doubtful; see the notes after them."], "sort": "scission of its Hf–Cl bond", "lengths_at_its_top_Å": {"Hf–Cl, parting": 2.58, "Hf–O, forming": 2.01, "Cl–Hf, forming": 2.98}, "bader_charge_of_the_gas's_atoms_at_its_end_e": -0.07, "reaction_energy_eV": {"r²SCAN+rVV10": -3.98, "rev-vdW-DF2": -3.43, "optB88-vdW": -3.66, "HSE06-D3(BJ)": -4.26, "ωB97M-V": -4.16, "spread": "0.83 eV (21%)"}, "vibrations": "calculated and estimated", "log10_prefactor_per_second_at_250_C": 13.2, "notes_on_the_results": {"doubts": ["By r²SCAN+rVV10 at 250 °C its product mostly falls back, so its rate rests on the assumed further step, and would be higher if that is quicker.", "Its top has no imaginary vibration among the atoms that were moved, so it's very flat, or needs more of the face to move."]}}, "notes_on_the_results": {"doubts": ["The bound molecule has a bond far longer than in the gas (Hf–Cl, by 22%), so it's only loosely called whole."]}}}, "inhibitor_on_the_clean_surfaces": {"Cu(111)": {"cell": "0.88 nm², 64 atoms before the gas, 4×4 k-points and 510 eV", "whole_molecule": {"held_by": "1 bond between its S and the face's Cu", "shortest_distances_Å": {"its S to the face's Cu": 2.34}, "bader_charge_of_the_bound_molecule_e": 0.05, "binding_energy_eV": {"r²SCAN+rVV10": -1.14, "rev-vdW-DF2": -0.9, "optB88-vdW": -1.0, "spread": "0.24 eV (21%)"}, "vibrations": "calculated", "desorption": {"log10_prefactor_per_second_at_250_C": 17.3, "log10_rate_constant_per_second": {"r²SCAN+rVV10": [4.6, 7.0, 8.7], "rev-vdW-DF2": [7.4, 9.3, 10.6], "optB88-vdW": [6.3, 8.4, 9.9], "spread": [2.8, 2.3, 1.9]}}}, "fastest_reaction_by_r²SCAN+rVV10_at_250_C": {"equation": "BuSH → SBu* + H*, by S–H scission", "doubts": ["Some of these results are doubtful; see the notes after them."], "sort": "scission of its S–H bond", "lengths_at_its_top_Å": {"S–H, parting": 1.67}, "bader_charge_of_the_gas's_atoms_at_its_end_e": -0.68, "reaction_energy_eV": {"r²SCAN+rVV10": -1.89, "rev-vdW-DF2": -1.42, "optB88-vdW": -1.44, "spread": "0.47 eV (25%)"}, "vibrations": "calculated", "log10_prefactor_per_second_at_250_C": 13.1, "notes_on_the_results": {"doubts": ["Its reaction energy is that of a lower form of the product, to which no way was calculated."]}}, "other_reactions": [{"equation": "BuSH → SH* + C₄H₉*", "doubts": ["Some of these results are doubtful; see the notes after them."], "r²SCAN+rVV10": {"reaction_energy_eV": -1.34}, "notes_on_the_results": {"doubts": ["At 250 °C its product mostly falls back.", "Its reaction energy is that of a lower form of the product, to which no way was calculated."]}}]}, "bare HfO₂": {"cell": "1.19 nm², 93 atoms before the gas, 1×1 k-points and 540 eV", "whole_molecule": {"held_by": "1 bond between its S and the face's Hf and 1 hydrogen bond between its H and the face's O", "shortest_distances_Å": {"its S to the face's Hf": 2.67, "its H to the face's O": 1.8}, "its_most_stretched_bond": "S–H, by 4%", "bader_charge_of_the_bound_molecule_e": 0.07, "binding_energy_eV": {"r²SCAN+rVV10": -1.7, "rev-vdW-DF2": -1.48, "optB88-vdW": -1.66, "HSE06-D3(BJ)": -1.81, "ωB97M-V": -1.67, "spread": "0.33 eV (19%)"}, "vibrations": "calculated", "desorption": {"log10_prefactor_per_second_at_250_C": 18.3, "log10_rate_constant_per_second": {"r²SCAN+rVV10": [-1.0, 2.7, 5.2], "rev-vdW-DF2": [1.8, 5.0, 7.1], "optB88-vdW": [-0.4, 3.2, 5.6], "HSE06-D3(BJ)": [-2.3, 1.7, 4.3], "ωB97M-V": [-0.5, 3.1, 5.5], "spread": [4.1, 3.3, 2.8]}}}, "fastest_reaction_by_r²SCAN+rVV10_at_250_C": {"equation": "BuSH → SBu* + H*, by S–H scission", "doubts": ["Some of these results are doubtful; see the notes after them."], "sort": "scission of its S–H bond", "bader_charge_of_the_gas's_atoms_at_its_end_e": 0.04, "reaction_energy_eV": {"r²SCAN+rVV10": -2.28, "rev-vdW-DF2": -1.95, "optB88-vdW": -2.11, "HSE06-D3(BJ)": -2.47, "ωB97M-V": -2.32, "spread": "0.52 eV (23%)"}, "vibrations": "calculated", "notes_on_the_results": {"doubts": ["No barrier was found on the path to its product, so its rate is an upper limit.", "Its reaction energy is that of a lower form of the product, to which no way was calculated."]}}}}, "inhibitor_layers": {"Cu(111)": {"form": "a layer of C₄H₉S from BuSH, held by S–Cu bonds (BuSH → C₄H₉S* + ½ H₂)", "molecules_in_the_cell": 9, "molecules_per_nm2": 6.1, "height_Å": 7.9, "bonds_to_the_face": {"S–Cu": {"for_each_molecule": 3.0, "mean_Å": 2.31}}, "share_of_the_face_hidden_from_above": 0.97, "widest_opening_from_above_Å": 0.4, "widest_opening_with_one_missing_Å": 2.2, "energy_of_adding_the_first_eV": {"r²SCAN+rVV10": -1.59, "rev-vdW-DF2": -1.2, "optB88-vdW": -1.23, "spread": "0.39 eV (25%)"}, "loss_by_heat": {"equation": "C₄H₉S* → C₄H₉* + S*", "doubts": ["Some of these results are doubtful; see the notes after them."], "reaction_energy_eV": {"r²SCAN+rVV10": 1.39, "rev-vdW-DF2": 1.29, "optB88-vdW": 1.25, "spread": "0.14 eV (10%)"}, "vibrations": "calculated and estimated", "log10_rate_of_crossing_its_top_per_molecule_per_second": {"r²SCAN+rVV10": [-5.1, -1.6, 0.7], "rev-vdW-DF2": [-3.7, -0.5, 1.7], "optB88-vdW": [-3.4, -0.3, 1.9], "spread": [1.7, 1.3, 1.2]}, "notes_on_the_results": {"doubts": ["By r²SCAN+rVV10 at 250 °C its product mostly falls back, so its rate of crossing is an upper limit on its decomposing by this path.", "In C₄H₉S* → C₄H₉* + S* nothing was followed to the gas. Its products lie where the path ended, which may be far above their lowest places. So the molecule may decompose nearly as fast as it crosses that top."]}}, "loss_by_H₂O": {"equation": "C₄H₉S* + H₂O → BuSH + OH*", "doubts": ["Some of these results are doubtful; see the notes after them."], "reaction_energy_with_the_by_product_in_the_gas_eV": {"r²SCAN+rVV10": 1.75, "rev-vdW-DF2": 1.65, "optB88-vdW": 1.76, "spread": "0.11 eV (6%)"}, "the_same_with_the_product_settled_to_a_lower_form_which_the_rates_do_not_use_eV": {"r²SCAN+rVV10": 1.51, "rev-vdW-DF2": 1.42, "optB88-vdW": 1.52, "spread": "0.10 eV (7%)"}, "vibrations": "calculated", "notes_on_the_results": {"doubts": ["A stretch of its way has no located saddle, and a higher one may lie there.", "This is of H₂O's binding. No bound state of the whole molecule was found."]}}}, "bare HfO₂": {"form": "a layer of C₄H₉S and H from BuSH, held by S–Hf bonds (BuSH → C₄H₉S* + H*)", "doubts": ["Some of these results are doubtful; see the notes after them."], "molecules_in_the_cell": 1, "molecules_per_nm2": 0.8, "height_Å": 3.4, "bonds_to_the_face": {"S–Hf": {"for_each_molecule": 1.0, "mean_Å": 2.49}}, "share_of_the_face_hidden_from_above": 0.33, "widest_opening_from_above_Å": 7.6, "face's_protons_left_in_the_cell": {"O–H": 1}, "energy_of_adding_the_first_eV": {"r²SCAN+rVV10": -2.28, "rev-vdW-DF2": -1.95, "optB88-vdW": -2.11, "HSE06-D3(BJ)": -2.47, "ωB97M-V": -2.32, "spread": "0.52 eV (23%)"}, "loss_by_heat": {"equation": "C₄H₉S* → C₄H₈ + S* + H*", "reaction_energy_with_the_by_product_in_the_gas_eV": {"r²SCAN+rVV10": 1.32, "rev-vdW-DF2": 1.25, "optB88-vdW": 1.36, "HSE06-D3(BJ)": 1.41, "ωB97M-V": 1.25, "spread": "0.16 eV (12%)"}, "vibrations": "calculated", "log10_rate_per_molecule_per_second": {"r²SCAN+rVV10": [-14.0, -8.8, -5.2], "rev-vdW-DF2": [-12.5, -7.6, -4.2], "optB88-vdW": [-12.5, -7.6, -4.2], "HSE06-D3(BJ)": [-16.7, -10.9, -7.0], "ωB97M-V": [-18.7, -12.5, -8.4], "spread": [6.2, 4.9, 4.2]}}, "notes_on_the_results": {"doubts": ["The layer that we call full hides 33% of the face, not counting the face's own groups, and has an opening 7.6 Å wide. One more molecule can be added, and only our criterion on its energy stops the layer there."]}}}, "precursor_on_a_full_layer": {"Cu(111)": {"note": "These take the layer as given, though r²SCAN+rVV10 doesn't show it to stay at 350 °C.", "cell": "1.48 nm², with 234 atoms in the slab and its layer, 2×2 k-points and a cutoff of 510 eV", "whole_molecule": {"held_by": "no bond or hydrogen bond, going by distances", "shortest_distances_Å": {"its Hf to an inhibitor's H": 2.91}, "height_of_its_Hf_above_the_undisturbed_layer's_highest_heavy_atom_Å": 3.7, "bader_charge_of_the_bound_molecule_e": -0.02, "binding_energy_eV": {"r²SCAN+rVV10": -0.3, "rev-vdW-DF2": -0.29, "optB88-vdW": -0.44, "spread": "0.15 eV (50%)"}, "vibrations": "estimated", "desorption": {"log10_rate_constant_per_second": {"r²SCAN+rVV10": ["at once", "at once", "at once"], "rev-vdW-DF2": ["at once", "at once", "at once"], "optB88-vdW": [12.5, "at once", "at once"]}}}, "fastest_reaction_by_r²SCAN+rVV10_at_250_C": {"equation": "HfCl₄ → HfCl₃* + Cl*", "doubts": ["Its way in between the inhibitors wasn't followed all the way from the gas, and may have a higher point.", "Some of these results are doubtful; see the notes after them."], "sort": "scission of its Hf–Cl bond", "lengths_at_its_top_Å": {"Hf–Cl, parting": 3.44}, "vibrations": "from the clean face and estimated", "log10_prefactor_per_second_at_250_C": 12.7, "notes_on_the_results": {"doubts": ["Its product is a neutral HfC₄H₉SCl₃ with no bond to the face or the layer, which could desorb. That wasn't calculated, so its rate isn't that of anything's staying, and leaves out any escape before that product falls back.", "The search moved inhibitors by up to 2.3 Å across the face, and the energies include that. No barrier to those moves was calculated, so the layer may block more than this shows.", "Other bonds changed too, or an inhibitor was pushed up, and the energies include that."]}}}}, "precursor_on_a_layer_with_one_molecule_missing": {"Cu(111)": {"note": "These take the layer as given, though r²SCAN+rVV10 doesn't show it to stay at 350 °C.", "cell": "1.48 nm², with 220 atoms in the slab and its layer, 2×2 k-points and a cutoff of 510 eV", "not_searched": ["The products of scission of its Hf–Cl bond didn't keep their bonds as DFT relaxed them."], "whole_molecule": {"held_by": "no bond or hydrogen bond, going by distances", "shortest_distances_Å": {"its Hf to an inhibitor's H": 3.04}, "height_of_its_Hf_above_the_undisturbed_layer's_highest_heavy_atom_Å": 1.5, "bader_charge_of_the_bound_molecule_e": 0.01, "binding_energy_eV": {"r²SCAN+rVV10": -0.52, "rev-vdW-DF2": -0.45, "optB88-vdW": -0.69, "spread": "0.24 eV (46%)"}, "vibrations": "estimated", "desorption": {"log10_prefactor_per_second_at_250_C": 16.5, "log10_rate_constant_per_second": {"r²SCAN+rVV10": [11.6, 12.6, "at once"], "rev-vdW-DF2": [12.4, "at once", "at once"], "optB88-vdW": [9.6, 10.9, 11.8], "spread": [2.8, null, null]}}}}, "bare HfO₂": "The cell holds one molecule, so this is the clean surface."}, "comparison": {"about": "These are calculated steps on ideal slabs, and no forecast of whether or where a film grows, even where the methods agree. A rule that we built on such steps called 22 of 50 published cases of selective deposition rightly (44%), where always saying “no selectivity” gets 25. What follows comes from the same states as the rates above. The precursor's uptake is how often an empty site gains it for at least a second. Where the bound molecule stays that long, every collision is assumed to count, less any that a calculated saddle before that state turns back. Otherwise it's the collisions times the chance of its likeliest reaction that leaves its central atom there. It has a range where a product can fall back or carry that atom off, or where the whole molecule, if it ignored its neighbours, would fill most sites but leaves within a second, as the further step that uses that state up takes a second or no time. Where r²SCAN+rVV10 has a by-product leave within that second, its calculated exit is the further step, and gives no range. By our own criterion the inhibitor stays where a lone molecule takes the layer's form within 100 s at 100 Pa, and then can't return to the gas within a second. A form that loses an H to a metal, or an acidic one to a bare metallic nitride's N or a metal's adsorbed O (whose hop to the metal is assumed), stays instead unless it's over 0.2 eV uphill in free energy, with that H adsorbed or gone as H₂ at 0.1 Pa, and always where we lack the H's energy. The layer is then taken to be complete, unless heat removes one of its molecules, or takes one over the top of a scission on a metal (other than a β hydrogen's), within a second, which may only thin it, and the precursor then has no rate. Nor has it where a form that wouldn't last crosses such a top, or loses one of two fragments other than H, sooner than it returns to the gas. Otherwise, where no form stays the surface is taken to be clean, though a few molecules may still break there, and where only another form does, whose layer wasn't calculated, the precursor has no rate. A layer is full by our own cut-off on what a further molecule gains, and a missing molecule's site is as it was before the inhibitor came. Further bonds, cross-links and reactions of a molecule's leftover ligands are left out, and only a few sorts of loss were searched. A form that has given off a by-product is assumed not to return, though on a hydroxylated oxide it might, by taking a neighbouring OH's proton.", "the_inhibitor's_fate": {"Cu(111)": {"r²SCAN+rVV10": ["stays", "stays", "may decompose"], "rev-vdW-DF2": ["stays", "stays", "may decompose"], "optB88-vdW": ["stays", "stays", "thins or decomposes"]}, "bare HfO₂": {"r²SCAN+rVV10": ["stays", "stays", "doesn't stay"], "rev-vdW-DF2": ["stays", "doesn't stay", "doesn't stay"], "optB88-vdW": ["stays", "stays", "doesn't stay"], "HSE06-D3(BJ)": ["stays", "stays", "stays"], "ωB97M-V": ["stays", "stays", "doesn't stay"]}}, "log10_of_the_precursor's_uptake_on_Cu(111)_over_that_on_bare HfO₂": {"without the inhibitor": {"r²SCAN+rVV10": ["-3.0 to 0.0", "-5.5 to 0.0", "-7.2 to 0.0"], "rev-vdW-DF2": ["-8.8 to 0.0", "-10.2 to 0.0", "-11.1 to -0.1"], "optB88-vdW": ["-8.1 to 0.0", "-9.6 to 0.0", "-10.6 to 0.0"], "spread": [5.8, 4.7, 3.9]}}, "at_250_C": {"the inhibitor": "By r²SCAN+rVV10, on Cu(111) the inhibitor stays, and on bare HfO₂ it stays. On Cu(111) heat breaks up a better-held molecule of the layer in very roughly 10^2 s (C₄H₉S* → C₄H₉* + S*, +1.4 eV), though its fragments lie so high, where its path ended, that they would nearly always rejoin. What that leaves can differ from the calculated gap. On bare HfO₂ one more molecule would still lower the free energy, by about 0.3 eV, so a real layer may be denser, and may block better. On bare HfO₂ the layer that we call full hides only 33% of the face, not counting any groups of the face's own. On bare HfO₂ no rate is given for the layer's loss by H₂O. By rev-vdW-DF2, on bare HfO₂ it doesn't stay.", "without the inhibitor": "By r²SCAN+rVV10, on Cu(111) the precursor is taken up by reacting (HfCl₄ → HfCl₃* + Cl*), at about 10^-1 s⁻¹, or at about 10^4 s⁻¹ if that product, which can fall back, is used up at once. On bare HfO₂ the precursor binds by 3.7 eV and stays, and is assumed to be taken up at every collision, which is an upper limit, as any barrier on its way in is left out. On bare HfO₂ its bound state already has a bond far longer than in the gas, and so is partly reacted. Its calculated uptake is left undecided between the two by all 3 methods."}}, "run_times": {"about": "Measured hours of all the calculations that this pair draws on, most of which other records share. A card is a GPU.", "programs": ["dft", "dft", "PET-MAD-S 1.6.0", "dft-python", "simple-dftd3 1.7"], "r²SCAN+rVV10": {"core_hours": 1141.8}, "rev-vdW-DF2": {"core_hours": 182.54}, "optB88-vdW": {"core_hours": 182.93}, "HSE06-D3(BJ)": {"core_hours": 84.73}, "ωB97M-V": {"core_hours": 283.07}, "searches, and other runs": {"core_hours": 899.53, "card_hours": 0.19}}}